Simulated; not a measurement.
{"formula": "K2SnF6", "space_group": "P4_2/mnm", "property": "Bader charges", "method": {"name": "r²SCAN, with Bader's analysis of the density", "program": "our DFT code", "known_error": "In our tests on over 100 crystals, our DFT code's and VASP's mean charges of an element differed by 0.01 e in the median, and by about 0.3 e at most, in perchlorates, where our DFT code's match a calculation with all the electrons."}, "notes": ["A Bader charge is not an oxidation state: in a salt it's usually smaller, and in an alloy it also counts how the atoms share the space.", "Our own script averages the atoms' charges, and gives any maximum of the density on a bond between two like atoms of a non-metal or metalloid to those atoms.", "The values leave out spin–orbit coupling.", "The remaining notes are on the crystal's structure and ground state.", "The gap of a halide in r²SCAN is typically 25 to 35% too narrow, by our tests."], "values": {"mean_charges_e": {"K": 0.92, "Sn": 2.84, "F": -0.78}, "mean_basin_volumes_Å3": {"K": 20.2, "Sn": 9.3, "F": 18.0}}, "structure": {"cell": {"a": 5.526, "c": 11.208}, "sites": [["K", "4e", 0, 0, 0.3371], ["Sn", "2a", 0, 0, 0], ["F", "4f", 0.2529, 0.2529, 0], ["F", "8j", 0.3268, 0.3268, 0.3713]], "relaxed_in": "r²SCAN", "starting_structure": "a guess, made by putting other elements into another crystal's structure, and relaxing or resizing it with learned potentials"}, "ground_state": {"method": "r²SCAN", "program": "our DFT code", "energy_above_hull_meV_per_atom": 17, "magnetic_order": "none"}, "notes_on_the_results": {"notes": ["The basins leave out 8% of the cell, where the density is under 0.001 electrons per bohr³.", "The remaining notes are on the crystal's structure and ground state.", "The crystal lies 17 meV per atom above another structure of this formula, one from the Materials Project in space group P-3m1."]}, "run_times": {"this_property": ["Our DFT code, r²SCAN single point with Bader charges (18 atoms, 128 k-points): 50 s on 4 vCPUs (Intel Xeon)."]}}